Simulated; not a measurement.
{"material": "PdTe on 6H-SiC(0001)", "family": "contacts to silicon carbide", "design": {"semiconductor": "6H-SiC", "face": "(0001)", "contact": "PdTe"}, "name": "PdTe on 6H-SiC(0001)", "semiconductor": "6H-SiC", "semiconductor_face": "(0001)", "contact": "PdTe", "contact_structure": "relaxed from COD 1538227", "contact_space_group": "P6_3/mmc", "spin": "none, so any magnetic order is left out", "terminating_element": null, "segregated_element": null, "method": "Periodic cells of alternating semiconductor and contact, each with two interfaces and its own orientation of the contact, which takes the strain. The learned potential PET-MAD chose each cell's endings and arrangement. Our DFT code then relaxed all but the semiconductor's middle in r²SCAN (PAW, 480 eV). A barrier joins r²SCAN's Fermi level to the bulk's HSE06 band edges through the electrostatic potential in that middle, with spin–orbit coupling in the valence edge. It is the named face's, and the interface energy is the mean of that face's and the opposite one's. The interface energy is against the bulk semiconductor and the strained contact, whose strain energy is the learned potential's, at the chemical potentials given, which are in the middle of any range that is left free, and against the pure element for any added atoms. That with no reservoir has each cell at the potentials that favour it least, of those that the two crystals allow. A relaxation has settled once its forces are under 0.12 eV/Å and the next step promises under 0.03 eV, or once they are under 0.35 eV/Å and two steps have gained under 0.03 eV.", "check_against_measurements": {"summary": "This method failed its comparison with measurements on such contacts. Against 8 published barriers of cleanly laid or reacted contacts on bare 6H-SiC, it was 0.39 eV off (root mean square), and 0.18 eV too high on average. Seven more, on oxygen-covered 3C-SiC, were 0.71 eV too low. Over all 15, the difference between two contacts was 0.51 eV off, which is worse than the 0.41 eV of predicting none, and had the right sign in only 12 of 23 pairs that differ by 0.2 eV or more. Most compounds, and interface energies, are unchecked. The calculated gaps are 0.11 to 0.14 eV under the measured ones in Hara's thesis (Kyoto University). So these values are this method's, and aren't known to be a real contact's.", "properties": {}}, "notes": ["with one cell, the barrier is that of the arrangement found, and another search could give a different one", "on this polar face the barrier is rough, as the potential's slope in the semiconductor's middle is followed in a straight line to the face", "every interface is clean and at 0 K; the search lets the outer 3 to 4 Å of each crystal mix, which for a reactive metal can take up most or all of the contact, as that may be only 11 Å thick", "the search is short and can miss the lowest arrangement, and the barriers have no image lowering or band bending", "the k-mesh is shifted to leave out the zone's centre, so states at a band's very edge aren't sampled; a negative barrier means that the Fermi level lies in the band, and its size is rough", "VASP supplied the band edges' small steps from the k-mesh to the true extrema, and the spin–orbit shift", "the search could add or remove outer atoms, so the element that meets the contact needn't be the one that usually ends this face"], "electron_barrier_eV": 0.91, "hole_barrier_eV": 2.0, "hse06_band_gap_eV": 2.91, "interface_energy_J_per_m2": 0.97, "interface_energy_with_no_reservoir_J_per_m2": 1.32, "values_are": "means over the cells", "cells_without_a_result": 0, "barrier_standard_error_eV": 0.27, "barrier_standard_error_is": "from the 0.27 eV by which such a contact's cells usually scatter", "chemical_potentials_against_the_elements_eV": {"Si": -0.36, "C": -0.36, "Pd": -0.36, "Te": -0.36}, "cells": [{"contact_face": "(0001)", "contact_strains_percent": [-2.7, -2.7], "area_angstrom2": 57.4, "formula": "C63Pd24Si70Te24", "electron_barrier_eV": 0.91, "hole_barrier_eV": 2.0, "interface_energy_J_per_m2": 0.97, "rough_electron_barrier_at_the_opposite_face_eV": 0.97, "k_mesh": [4, 4, 1], "largest_force_eV_per_angstrom": 0.047, "relaxation_settled": true, "thickest_mixed_layer_angstrom": 0.0, "contact_atoms": 48, "contact_atoms_over_3.6_angstrom_from_the_semiconductors": 36, "structure_from_the_learned_potential": {"lattice_angstrom": [[-1.538, 7.993, 0.0], [-6.153, -5.329, 0.0], [0.192, -3.69, 43.682]], "species": ["Pd", "Pd", "Pd", "Pd", "Te", "Te", "Te", "Te", "Pd", "Pd", "Pd", "Pd", "Pd", "Si", "Si", "Si", "Si", "Si", "Si", "Si", "C", "C", "C", "C", "C", "C", "C", "Si", "Si", "Si", "Si", "Si", "Si", "Si", "C", "C", "C", "C", "C", "C", "C", "Si", "Si", "Si", "Si", "Si", "Si", "Si", "C", "C", "C", "C", "C", "C", "C", "Si", "Si", "Si", "Si", "Si", "Si", "Si", "C", "C", "C", "C", "C", "C", "C", "Si", "Si", "Si", "Si", "Si", "Si", "Si", "C", "C", "C", "C", "C", "C", "C", "Si", "Si", "Si", "Si", "Si", "Si", "Si", "C", "C", "C", "C", "C", "C", "C", "Si", "Si", "Si", "Si", "Si", "Si", "Si", "C", "C", "C", "C", "C", "C", "C", "Si", "Si", "Si", "Si", "Si", "Si", "Si", "C", "C", "C", "C", "C", "C", "C", "Si", "Si", "Si", "Si", "Si", "Si", "Si", "C", "C", "C", "C", "C", "C", "C", "Si", "Si", "Si", "Si", "Si", "Si", "Si", "Pd", "Te", "Pd", "Pd", "Te", "Te", "Te", "Te", "Te", "Te", "Pd", "Pd", "Pd", "Pd", "Te", "Te", "Te", "Te", "Te", "Pd", "Pd", "Pd", "Pd", "Te", "Te", "Te", "Te", "Pd", "Pd", "Pd", "Pd", "Te", "Te", "Te", "Te"], "cartesian_positions_angstrom": [[-4.042, 4.132, -17.551], [-6.343, -2.47, -17.527], [-3.266, 0.175, -17.476], [-7.162, 1.504, -17.45], [-4.833, 1.943, -16.195], [-4.016, -2.082, -16.183], [-1.839, 4.601, -15.997], [-1.001, 0.739, -16.047], [-1.44, 2.455, -13.715], [-3.224, 5.445, -13.682], [-1.561, 7.861, -13.635], [-4.615, -2.652, -13.622], [-4.524, 2.533, -13.607], [-2.921, 3.589, -12.292], [-6.172, -1.48, -12.27], [-1.359, 5.964, -12.254], [-6.135, 3.481, -12.254], [-1.773, 0.661, -12.268], [-3.166, -1.392, -12.247], [-4.676, 0.657, -12.217], [-3.054, 3.555, -10.41], [-6.152, 3.539, -10.397], [-6.147, -1.764, -10.387], [-1.546, 0.876, -10.406], [-1.538, 6.202, -10.381], [-3.094, -1.752, -10.385], [-4.628, 0.885, -10.35], [-6.161, -3.548, -9.794], [-4.608, 4.451, -9.794], [-1.54, -0.897, -9.757], [-3.08, 1.775, -9.766], [-6.163, 1.766, -9.742], [-1.528, 4.438, -9.734], [-4.622, -0.886, -9.717], [-6.156, -3.553, -7.897], [-4.612, 4.442, -7.9], [-1.538, -0.89, -7.873], [-3.076, 1.779, -7.88], [-6.159, 1.779, -7.865], [-1.539, 4.438, -7.859], [-4.618, -0.89, -7.847], [-4.615, -2.671, -7.239], [-4.616, 2.668, -7.24], [-0.004, 0.004, -7.235], [-1.537, 2.661, -7.234], [-3.079, 5.328, -7.235], [-3.076, 0.001, -7.231], [-6.157, 0.001, -7.22], [-4.615, -2.669, -5.348], [-6.155, 0.002, -5.338], [-3.077, 0.001, -5.344], [-4.614, 2.665, -5.349], [-0.002, 0.001, -5.346], [-1.537, 2.662, -5.345], [-3.08, 5.329, -5.346], [-6.153, -3.554, -4.716], [-1.54, 4.44, -4.716], [-4.615, -0.89, -4.717], [-6.154, 1.779, -4.717], [-1.539, -0.888, -4.716], [-3.076, 1.776, -4.717], [-4.616, 4.439, -4.716], [-6.153, -3.553, -2.831], [-1.538, 4.441, -2.831], [-4.615, -0.888, -2.831], [-6.153, 1.776, -2.831], [-1.538, -0.888, -2.831], [-3.077, 1.776, -2.831], [-4.615, 4.441, -2.831], [-1.538, 0.888, -2.204], [-3.077, 3.553, -2.204], [-6.153, -1.776, -2.204], [-1.538, 6.217, -2.204], [-3.077, -1.776, -2.204], [-4.615, 0.888, -2.204], [-6.153, 3.553, -2.204], [-1.538, 0.888, -0.317], [-3.077, 3.553, -0.317], [-6.153, -1.776, -0.317], [-1.538, 6.217, -0.317], [-3.077, -1.776, -0.317], [-4.615, 0.888, -0.317], [-6.153, 3.553, -0.317], [-4.615, -2.664, 0.314], [-6.153, 0.0, 0.314], [-3.077, 0.0, 0.314], [-4.615, 2.664, 0.314], [0.0, 0.0, 0.314], [-1.538, 2.664, 0.314], [-3.077, 5.329, 0.314], [-4.615, -2.664, 2.206], [-6.153, 0.0, 2.206], [-3.077, 0.0, 2.206], [-4.615, 2.664, 2.206], [0.0, 0.0, 2.206], [-1.538, 2.664, 2.206], [-3.077, 5.329, 2.206], [-1.538, 0.888, 2.831], [-3.077, 3.553, 2.831], [-6.153, -1.776, 2.831], [-1.538, 6.217, 2.831], [-3.077, -1.776, 2.831], [-4.615, 0.888, 2.831], [-6.153, 3.553, 2.831], [-1.538, 0.889, 4.721], [-3.074, 3.553, 4.725], [-6.152, -1.777, 4.722], [-1.54, 6.216, 4.722], [-3.077, -1.774, 4.725], [-4.615, 0.89, 4.722], [-6.154, 3.552, 4.725], [-6.155, -3.552, 5.343], [-1.534, 4.442, 5.347], [-4.618, -0.884, 5.346], [-6.155, 1.773, 5.347], [-1.537, -0.886, 5.343], [-3.077, 1.776, 5.343], [-4.615, 4.441, 5.341], [-4.615, 4.442, 7.237], [-3.08, 1.771, 7.239], [-6.158, -3.545, 7.239], [-1.531, -0.886, 7.239], [-4.62, -0.882, 7.245], [-1.53, 4.444, 7.245], [-6.155, 1.77, 7.246], [-3.068, 5.328, 7.848], [-4.617, -2.655, 7.848], [-4.621, 2.66, 7.848], [-7.682, 2.673, 7.856], [-1.55, 2.671, 7.855], [-3.076, -0.011, 7.856], [-6.153, 0.001, 7.903], [-3.069, 5.332, 9.754], [-4.619, 2.658, 9.753], [-4.621, -2.656, 9.752], [-1.571, 2.675, 9.768], [-3.068, -0.03, 9.769], [-6.131, -5.303, 9.769], [-6.153, 0.002, 9.837], [-4.615, 4.443, 10.302], [-6.171, -3.514, 10.334], [-1.498, -0.888, 10.334], [-3.098, 1.746, 10.333], [-1.557, 4.443, 10.477], [-6.144, 1.796, 10.477], [-4.604, -0.902, 10.477], [-6.007, 1.934, 12.836], [-4.611, 4.44, 12.85], [-1.752, 4.483, 12.837], [-4.547, -1.095, 12.836], [-2.462, 6.998, 12.857], [-6.363, -2.971, 12.858], [-3.474, 1.299, 12.856], [-5.546, 2.173, 15.739], [-4.584, -1.62, 15.739], [-2.195, 4.771, 15.74], [-3.896, 0.507, 17.179], [-0.698, 3.11, 17.178], [-4.621, 4.438, 16.988], [-1.58, 7.033, 17.177], [-1.546, 0.887, 15.967], [-3.084, 2.704, 18.621], [-6.158, -0.0, 18.694], [-2.346, -1.356, 18.619], [-5.351, -4.014, 18.618], [-3.833, 0.471, 20.136], [-0.758, 3.088, 20.138], [-4.618, 4.447, 20.132], [-1.57, 7.112, 20.135], [-1.537, 0.897, 21.649], [-4.616, -1.772, 21.657], [-2.311, 4.892, 21.665], [-5.376, 2.233, 21.659], [-3.844, 0.454, 23.176], [-0.771, 3.11, 23.185], [-4.615, 4.44, 23.196], [-1.529, 7.127, 23.166], [-3.061, 2.693, 24.706], [-6.166, 0.01, 24.652], [-2.303, -1.318, 24.658], [-5.393, -3.976, 24.67]]}, "structure_relaxed_in_r2scan": {"lattice_angstrom": [[-1.538, 7.993, 0.0], [-6.153, -5.329, 0.0], [0.117, -3.661, 43.561]], "species": ["Pd", "Pd", "Pd", "Pd", "Te", "Te", "Te", "Te", "Pd", "Pd", "Pd", "Pd", "Pd", "Si", "Si", "Si", "Si", "Si", "Si", "Si", "C", "C", "C", "C", "C", "C", "C", "Si", "Si", "Si", "Si", "Si", "Si", "Si", "C", "C", "C", "C", "C", "C", "C", "Si", "Si", "Si", "Si", "Si", "Si", "Si", "C", "C", "C", "C", "C", "C", "C", "Si", "Si", "Si", "Si", "Si", "Si", "Si", "C", "C", "C", "C", "C", "C", "C", "Si", "Si", "Si", "Si", "Si", "Si", "Si", "C", "C", "C", "C", "C", "C", "C", "Si", "Si", "Si", "Si", "Si", "Si", "Si", "C", "C", "C", "C", "C", "C", "C", "Si", "Si", "Si", "Si", "Si", "Si", "Si", "C", "C", "C", "C", "C", "C", "C", "Si", "Si", "Si", "Si", "Si", "Si", "Si", "C", "C", "C", "C", "C", "C", "C", "Si", "Si", "Si", "Si", "Si", "Si", "Si", "C", "C", "C", "C", "C", "C", "C", "Si", "Si", "Si", "Si", "Si", "Si", "Si", "Pd", "Te", "Pd", "Pd", "Te", "Te", "Te", "Te", "Te", "Te", "Pd", "Pd", "Pd", "Pd", "Te", "Te", "Te", "Te", "Te", "Pd", "Pd", "Pd", "Pd", "Te", "Te", "Te", "Te", "Pd", "Pd", "Pd", "Pd", "Te", "Te", "Te", "Te"], "cartesian_positions_angstrom": [[-3.932, 4.08, -17.531], [-6.24, -2.546, -17.495], [-3.208, 0.133, -17.473], [-7.09, 1.482, -17.416], [-4.748, 1.91, -16.19], [-3.871, -2.117, -16.15], [-1.719, 4.531, -15.97], [-0.972, 0.695, -16.047], [-1.433, 2.512, -13.73], [-3.313, 5.465, -13.703], [-1.615, 7.844, -13.6], [-4.644, -2.682, -13.625], [-4.519, 2.56, -13.597], [-2.928, 3.614, -12.285], [-6.172, -1.467, -12.268], [-1.417, 5.927, -12.264], [-6.15, 3.462, -12.26], [-1.805, 0.737, -12.274], [-3.231, -1.388, -12.251], [-4.615, 0.698, -12.214], [-3.067, 3.564, -10.402], [-6.165, 3.545, -10.403], [-6.156, -1.752, -10.378], [-1.563, 0.89, -10.403], [-1.548, 6.2, -10.38], [-3.106, -1.741, -10.388], [-4.632, 0.892, -10.335], [-6.17, -3.539, -9.804], [-4.62, 4.458, -9.803], [-1.545, -0.887, -9.768], [-3.09, 1.787, -9.756], [-6.171, 1.772, -9.751], [-1.538, 4.442, -9.727], [-4.632, -0.878, -9.711], [-6.16, -3.55, -7.896], [-4.619, 4.447, -7.898], [-1.542, -0.887, -7.876], [-3.079, 1.782, -7.869], [-6.162, 1.78, -7.866], [-1.543, 4.441, -7.851], [-4.622, -0.885, -7.841], [-4.621, -2.668, -7.244], [-4.619, 2.672, -7.246], [-0.007, 0.006, -7.244], [-1.538, 2.664, -7.236], [-3.084, 5.331, -7.24], [-3.078, 0.004, -7.234], [-6.16, 0.006, -7.224], [-4.618, -2.668, -5.348], [-6.157, 0.003, -5.337], [-3.077, 0.002, -5.343], [-4.617, 2.668, -5.349], [-0.004, 0.003, -5.349], [-1.538, 2.664, -5.344], [-3.082, 5.33, -5.346], [-6.155, -3.553, -4.717], [-1.542, 4.442, -4.718], [-4.617, -0.889, -4.719], [-6.156, 1.78, -4.719], [-1.54, -0.887, -4.718], [-3.078, 1.778, -4.719], [-4.618, 4.441, -4.718], [-6.153, -3.553, -2.831], [-1.538, 4.441, -2.831], [-4.615, -0.888, -2.831], [-6.153, 1.776, -2.831], [-1.538, -0.888, -2.831], [-3.077, 1.776, -2.831], [-4.615, 4.441, -2.831], [-1.538, 0.888, -2.204], [-3.077, 3.553, -2.204], [-6.153, -1.776, -2.204], [-1.538, 6.217, -2.204], [-3.077, -1.776, -2.204], [-4.615, 0.888, -2.204], [-6.153, 3.553, -2.204], [-1.538, 0.888, -0.317], [-3.077, 3.553, -0.317], [-6.153, -1.776, -0.317], [-1.538, 6.217, -0.317], [-3.077, -1.776, -0.317], [-4.615, 0.888, -0.317], [-6.153, 3.553, -0.317], [-4.615, -2.664, 0.314], [-6.153, 0.0, 0.314], [-3.077, 0.0, 0.314], [-4.615, 2.664, 0.314], [0.0, 0.0, 0.314], [-1.538, 2.664, 0.314], [-3.077, 5.329, 0.314], [-4.615, -2.664, 2.206], [-6.153, 0.0, 2.206], [-3.077, 0.0, 2.206], [-4.615, 2.664, 2.206], [0.0, 0.0, 2.206], [-1.538, 2.664, 2.206], [-3.077, 5.329, 2.206], [-1.538, 0.888, 2.831], [-3.077, 3.553, 2.831], [-6.153, -1.776, 2.831], [-1.538, 6.217, 2.831], [-3.077, -1.776, 2.831], [-4.615, 0.888, 2.831], [-6.153, 3.553, 2.831], [-1.54, 0.888, 4.72], [-3.076, 3.553, 4.722], [-6.154, -1.775, 4.72], [-1.539, 6.216, 4.72], [-3.079, -1.775, 4.724], [-4.618, 0.888, 4.719], [-6.156, 3.55, 4.722], [-6.156, -3.551, 5.344], [-1.536, 4.442, 5.351], [-4.62, -0.885, 5.351], [-6.156, 1.772, 5.352], [-1.537, -0.888, 5.346], [-3.08, 1.774, 5.345], [-4.617, 4.44, 5.346], [-4.618, 4.44, 7.234], [-3.084, 1.768, 7.235], [-6.159, -3.545, 7.234], [-1.531, -0.888, 7.237], [-4.622, -0.882, 7.245], [-1.536, 4.442, 7.244], [-6.158, 1.768, 7.245], [-3.074, 5.325, 7.861], [-4.619, -2.657, 7.859], [-4.623, 2.658, 7.861], [-7.682, 2.674, 7.866], [-1.553, 2.668, 7.862], [-3.076, -0.014, 7.867], [-6.158, -0.002, 7.916], [-3.078, 5.329, 9.758], [-4.617, 2.655, 9.759], [-4.623, -2.659, 9.753], [-1.568, 2.668, 9.761], [-3.068, -0.029, 9.771], [-6.131, -5.307, 9.769], [-6.161, -0.006, 9.838], [-4.624, 4.439, 10.32], [-6.172, -3.518, 10.338], [-1.499, -0.891, 10.341], [-3.091, 1.745, 10.338], [-1.566, 4.434, 10.494], [-6.146, 1.782, 10.492], [-4.609, -0.902, 10.492], [-5.959, 1.884, 12.863], [-4.686, 4.405, 12.869], [-1.85, 4.433, 12.865], [-4.52, -1.059, 12.863], [-2.406, 6.991, 12.852], [-6.358, -2.906, 12.853], [-3.399, 1.319, 12.868], [-5.556, 2.18, 15.716], [-4.534, -1.616, 15.728], [-2.19, 4.743, 15.713], [-3.891, 0.524, 17.171], [-0.665, 3.099, 17.149], [-4.592, 4.427, 16.974], [-1.592, 7.013, 17.164], [-1.537, 0.881, 15.977], [-3.046, 2.715, 18.571], [-6.132, 0.01, 18.682], [-2.337, -1.337, 18.615], [-5.332, -4.014, 18.588], [-3.843, 0.488, 20.152], [-0.698, 3.108, 20.132], [-4.603, 4.465, 20.092], [-1.56, 7.112, 20.128], [-1.514, 0.91, 21.588], [-4.602, -1.793, 21.654], [-2.312, 4.891, 21.611], [-5.354, 2.262, 21.592], [-3.822, 0.459, 23.069], [-0.767, 3.125, 23.101], [-4.602, 4.44, 23.123], [-1.486, 7.128, 23.057], [-3.039, 2.687, 24.638], [-6.153, 0.006, 24.576], [-2.286, -1.316, 24.555], [-5.414, -4.008, 24.63]]}}], "notes_on_the_results": {"notes": ["the search could add or remove atoms at the chemical potentials given, as if from a reservoir, and the interface energy includes what that gained; had the two crystals been their only source, with pure elements left over, the same cells would give 1.32 J/m², or less if those elements reacted in turn"]}, "run_times": ["structure search with the learned potential PET-MAD (181 atoms): 1,110 s on 16 vCPUs (AMD EPYC).", "r²SCAN relaxation in our DFT code (181 atoms): 237 s on 16 vCPUs (Intel Xeon).", "r²SCAN single point in our DFT code (181 atoms): 1,323 s on 16 vCPUs (Intel Xeon)."]}